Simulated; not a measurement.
{"formula": "KHIF", "space_group": "Cm", "property": "effective masses", "method": {"name": "r²SCAN+rVV10 without spin–orbit coupling or phonons, as the bare bands' conductivity masses, averaged over each edge's carriers at 300 K", "program": "The DFT code and BoltzTraP2 26.3.1", "known_error": "In our tests against HSE06 with spin–orbit coupling, r²SCAN's mean masses were 8% off for the electrons of 12 semiconductors and 13% off for the holes of nine, which were mostly too light."}, "notes": ["A carrier's mass is the harmonic mean over directions.", "The distance to the next band is the least at one k-point, among the states within 0.1 eV of the edge.", "Spin–orbit coupling on its heavy atoms can change the masses markedly.", "The remaining notes are on the crystal's structure and ground state.", "The gap of a halide in r²SCAN+rVV10 is typically 25 to 35% too narrow, by our tests.", "With spin–orbit coupling a gap in r²SCAN+rVV10 is usually too narrow, so it needn't be nearer the real one than the gap without."], "structure": {"cell": {"a": 7.877, "b": 4.978, "c": 4.859, "beta": 92.13}, "sites": [["K", "2a", 0, 0, 0], ["H", "2a", 0.4068, 0, 0.2579], ["I", "2a", 0.6487, 0, 0.5306], ["F", "2a", 0.3381, 0, 0.0885]], "relaxed_in": "r²SCAN+rVV10", "starting_structure": "a calculated one from the Alexandria database"}, "values": {"electron_mass_mₑ": 0.36, "electron_masses_by_direction_mₑ": {"at 11° from the normal to the bc plane": 0.31, "along b": 0.36, "at 11° from c": 0.43}, "electron_density_of_states_mass_mₑ": 0.36, "effective_density_of_conduction_states_at_300_K_per_cm3": 5.3e+18, "conduction_bottom_at": "Γ", "distance_to_the_next_conduction_band_eV": 1.23, "hole_mass_mₑ": 2.9, "hole_masses_by_direction_mₑ": {"along b": 2.0, "at 2° from a": 2.1, "at 2° from the normal to the ab plane": 11}, "hole_density_of_states_mass_mₑ": 5.3, "effective_density_of_valence_states_at_300_K_per_cm3": 3.1e+20, "valence_top_at": "Γ", "distance_to_the_next_valence_band_eV": 0.0}, "ground_state": {"method": "r²SCAN+rVV10", "program": "dft", "energy_above_hull_meV_per_atom": 11, "magnetic_order": "none"}, "run_times": {"this_property": ["r²SCAN+rVV10 single point with band energies, 5 runs (4 atoms, 90 k-points): from 16 s (bands at 162 k-points) to 25 s (bands at 320 k-points) on 4 vCPUs (Intel Xeon), summing to 99 s.", "BoltzTraP2, band interpolation and Boltzmann transport (4 atoms, 4 bands, 683 irreducible k-points): 12 s on 4 vCPUs (AMD EPYC).", "Together these used 7.4 vCPU-minutes."]}}